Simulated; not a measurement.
{"formula": "TaCo", "space_group": "Pnma", "property": "electric field gradients and quadrupole couplings", "method": {"name": "r²SCAN", "program": "dft", "known_error": "In our tests on 74 crystals, none a known magnet or with a U, 83 quadrupole couplings lay typically 10% from the measured ones, but small ones can be far off, and in four salts with nearly degenerate d orbitals Fe's Mössbauer splittings were mostly 1.6 to 3 times too large."}, "notes": ["The gradients are for atoms at rest. Vzz is the tensor's principal value of largest size. A coupling is the size of eQVzz/h, for the isotope's tabulated quadrupole moment Q (Stone, IAEA, INDC(NDS)-0833, 2021).", "Spin–orbit coupling is left out, which can move the gradients at and beside Ta. In our tests it moved some heavy elements' by next to nothing, and Bi's in Bi₂Se₃ by over half.", "The gradients are those of the magnetic state, whose order, uneven filling of the orbitals or slight distortion can give a site a gradient or an asymmetry that the structure's symmetry forbids. Where it makes a site's atoms differ, the largest is given. An NQR line leaves out the hyperfine field of that order, which would split it.", "The remaining notes are on the crystal's structure and ground state.", "r²SCAN puts the magnetic metals Cr, Fe and Co too low in energy beside many of their compounds, so one that has been made can seem unstable, most of all where that element is among its competing phases.", "r²SCAN can give a metal moments that are too large, or that the real one lacks, and can choose the wrong order."], "caution": "Some of these results are doubtful; see the notes after them.", "structure": {"cell": {"a": 5.403, "b": 4.128, "c": 5.1}, "sites": [["Ta", "4c", 0.1627, 0.25, 0.1316], ["Co", "4c", 0.06, 0.25, 0.6478]], "relaxed_in": "r²SCAN", "starting_structure": "a calculated one from the Alexandria database"}, "values": {"sites": {"Ta": {"Vzz_1e21_V_per_m2": -14.4, "asymmetry": 0.35, "isotope": "181Ta", "quadrupole_coupling_size_MHz": 1101, "highest_NQR_line_MHz": 233}, "Co": {"Vzz_1e21_V_per_m2": 5.56, "asymmetry": 0.41, "Vzz_axis": "at 85° to its shortest bond (to Ta)", "isotope": "59Co", "quadrupole_coupling_size_MHz": 56.4, "highest_NQR_line_MHz": 11.9}}}, "ground_state": {"method": "r²SCAN", "program": "dft", "energy_above_hull_meV_per_atom": 69, "magnetic_order": "antiferromagnetic"}, "notes_on_the_results": {"notes": ["By Löwdin's projections, Co's d orbitals hold 7.80 electrons, and dxy + dx²−y² − (dxz + dyz)/2 − dz² is +0.03, with z along the axis of Vzz. These counts move charge from anions to cations, so they compare only between sites with like neighbours, and to about 0.03 electron. A positive imbalance makes Vzz more positive, but uneven p orbitals, which aren't counted, often outweigh it.", "At Ta, a coarser mesh of k-points may change the gradient by up to a quarter, or by 0.04 × 10²¹ V/m² where it is small.", "The remaining notes are on the crystal's structure and ground state.", "The crystal lies 69 meV per atom above another structure of this formula, one built by analogy with a form of TaIr, in space group Pm-3m."]}, "run_times": {"this_property": ["r²SCAN single point with electric field gradients, 2 runs (8 atoms, spin-polarised): 2.0 min (1,584 k-points) and 3.9 min (3,388 k-points) on 16 vCPUs.", "r²SCAN single point (8 atoms, 756 k-points, spin-polarised): 73 s on 16 vCPUs (Intel Xeon).", "Together these used 1.9 vCPU-hours."]}}